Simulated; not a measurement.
{"formula": "NaNiHP2O7", "space_group": "P-1", "property": "refractive index and optical absorption", "method": {"name": "r²SCAN+U by independent particles, moved to HSE06's gap, without excitons, local fields, phonons or spin–orbit coupling", "program": "dft", "known_error": "We have no test on magnets, and in our tests on 54 other crystals with direct gaps over 1.2 eV, it missed the refractive index measured below the gap by 3% on average."}, "notes": ["In a magnet one shift for all transitions is crude, and those within an ion's own shell, which colour many such crystals, are missing.", "The onsets share the error of HSE06's gap. In our tests on 44 magnetic insulators of 3d metals, HSE06 missed the measured gap, mostly an edge of absorption, by 0.7 eV on average, and was usually too wide.", "The remaining notes are on the crystal's structure and ground state.", "In our tests on oxides of divalent Mn or Ni, the gap in r²SCAN with a U was mostly too narrow, by up to 1.8 eV.", "r²SCAN+U can choose the wrong magnetic order, or give one to a crystal that really has none."], "values": {"refractive_index_at_long_wavelengths": 1.63, "electronic_permittivity": 2.66, "refractive_index_at_589_nm": 1.64, "refractive_index_at_589_nm_by_polarisation": {"at 43° from b": 1.62, "at 22° from c": 1.64, "at 49° from b": 1.67}, "birefringence_at_long_wavelengths": 0.048, "birefringence_at_589_nm": 0.05, "abbe_number": 71, "onset_of_direct_absorption_at_1_per_μm_eV": 5.92, "onset_above_band_gap_eV": 0.0, "onset_of_direct_absorption_at_10_per_μm_eV": 7.27, "direct_absorption_at_589_nm_per_μm": 0, "efficiency_of_an_ideal_solar_cell_0.5_μm_thick_by_direct_absorption_percent": 0.0}, "structure": {"cell": {"a": 6.455, "b": 6.508, "c": 6.585, "alpha": 67.04, "beta": 84.05, "gamma": 87.74}, "sites": [["Na", "2i", 0.1609, 0.3144, 0.2393], ["Ni", "2i", 0.3569, 0.7134, 0.3902], ["H", "2i", 0.2165, 0.5734, 0.8002], ["P", "2i", 0.1396, 0.2602, 0.7196], ["P", "2i", 0.3809, 0.8364, 0.8661], ["O", "2i", 0.04, 0.7631, 0.3993], ["O", "2i", 0.0912, 0.3815, 0.8745], ["O", "2i", 0.2067, 0.0132, 0.8749], ["O", "2i", 0.301, 0.7232, 0.7168], ["O", "2i", 0.33, 0.3634, 0.5523], ["O", "2i", 0.3835, 0.6664, 0.0988], ["O", "2i", 0.4185, 0.0454, 0.2478]], "relaxed_in": "r²SCAN+U (U = 2.4 eV on Ni)", "starting_structure": "a calculated one from the Alexandria database"}, "ground_state": {"method": "r²SCAN+U", "program": "dft", "energy_above_hull_meV_per_atom": 0, "magnetic_order": "antiferromagnetic"}, "notes_on_the_results": {"notes": ["Every transition is moved up by 1.23 eV, which makes the least direct gap 5.92 eV, as in HSE06. That is also its band gap.", "The transition across r²SCAN+U's least direct gap is forbidden or nearly so: its Kane energy 2|p|²/m is under 0.01 eV. No transition at that point up to 3.0 eV higher has a mean Kane energy of 1 eV.", "Some polarisation reaches 1 per μm at 5.92 eV, and at 6.03 eV all of them do, a spread of 0.12 eV. The first polarisation lies at 32° from a and the last at 35° from b, 62° apart.", "Up to 13 eV, the mean ε₂, smoothed by 0.1 eV, has peaks of 0.49 at 7.9 eV and 3.4 at 12.0 eV."]}, "run_times": {"this_property": ["HSE06 single point with band energies (48 atoms, 12 k-points, bands at 6 k-points, spin-polarised): 65 s on 16 vCPUs (Intel Xeon).", "r²SCAN+U single point with independent-particle optics (48 atoms, 90 k-points, 300 bands, k·p interpolation between the k-points, spin-polarised): 5.0 min on 16 vCPUs (Intel Xeon).", "r²SCAN+U single point with independent-particle optics (48 atoms, 90 k-points, 1 k-point for the optics, 100 empty bands, spin-polarised): 77 s on 16 vCPUs (AMD EPYC).", "Together these used 2.0 vCPU-hours."]}}